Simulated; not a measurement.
{"property": "capture of carriers at a defect's level", "host": "β-Si₃N₄", "formula": "Si3N4", "space_group": "P6_3/m", "defect": "Al on a site of Si next to a vacancy of N", "symbol": "Al_Si–v_N", "level": "(0/-1)", "lies_on": "site 1 of N's 2 kinds (3 Si at a mean 1.73 Å in the crystal)", "series": ["Capture at the levels of Al_Si–v_N in β-Si₃N₄", "Capture at the (0/-1) level of Al_Si in β-Si₃N₄, alone and with a neighbouring defect", "Capture at the (0/-1) level of v_N in β-Si₃N₄, alone and with a neighbouring defect"], "method": "Every value is calculated by DFT, and not measured, in our plane-wave PAW DFT code. Each is under its method's name: the screened hybrid HSE06; DD-r²SCAN, which is r²SCAN with a share of 1/ε∞ = 0.248 of unscreened exact exchange; the middle-range hybrid HISS; or plain r²SCAN, whose gap is too narrow. The cell has 168 sites, on r²SCAN's lattice, with one mean-value k-point and smooth cutoffs centred on 480 eV (HSE06 and HISS) and 510 eV (DD-r²SCAN and r²SCAN). Each charge's start came from a search of many sites, shapes and spins in r²SCAN and HSE06, on an earlier build. HSE06 relaxed those starts. To find two states that a downhill path joins, one charge's structure is then given the other charge and relaxed. Each method relaxed both states at those spins, and followed each along the line through the minima, with closed shells kept unpolarised. Lower electronic states were searched for at both minima's structures, and not at the other points. The points take a looser SCF tolerance than the default, which moved a test's energy by under 0.2 meV. Where the carrier leaves its orbital on the defect, the difference of the two curves is extended as a straight line. Levels have Kumagai and Oba's correction (Phys. Rev. B 89, 195205), and count from that method's own band edges. The ions beyond the cell are added, as a second vibration that a point charge displaces, to the relaxation energies, Huang–Rhys factors, light, barriers and cross-sections. Cross-sections follow Alkauskas, Yan and Van de Walle (Phys. Rev. B 90, 075202), on each method's anharmonic curves. All take HSE06's electron–phonon coupling with the bands within 26 meV of the edge, uncorrected for the cell's charge, and a point charge's Sommerfeld factor at HSE06's harmonic mean mass. That analysis is by our own code. There is no spin–orbit coupling, dispersion term, vibrational entropy or narrowing of the gap by vibrations.", "lab_check": {"result": "This kind missed most of the marks that were set before it was compared with measurements. Only its levels passed. The figures are HSE06's, mostly for Si, Ge and GaN, and no gate oxide or silicon nitride was checked.", "levels": "Passed in HSE06 and DD-r²SCAN, and missed in the other two. 55 of 57 were found, and missed by 0.13 eV on average (10% of the gap), and by up to 0.67. DD-r²SCAN's missed by 0.13, HISS's by 0.18 and r²SCAN's by 0.28. Differences within a host missed by 0.14 eV, which is 90% of their mean size, though those over 0.2 eV had the right sign in 93% of pairs. The only three in oxides (Ga₂O₃ and ZnO) were all about 0.4 eV too shallow (34 to 71% of their depth). HSE06's gaps of GaN and AlN are 8% too narrow, and the other hybrids' 5 to 16% too wide. Oxides' gaps may be further off.", "relaxation_energies": "Missed. 20 were too large by 0.17 eV on average (53% of the measured mean), as an offset and not a factor, and the other hybrids' were larger still. In GaN about 0.07 eV of that comes from how the measured ones are defined. Changes within a host were good to 28%, and those over 0.1 eV had the right sign in 96% of pairs. Ten phonon energies were 37% too low, largely as they leave out the ions beyond the cell.", "light": "Missed. All 16 energies were too low, by 0.45 eV on average (17%; DD-r²SCAN's missed by 12% and HISS's by 11%) and by up to 1.3 in ZnO, though changes over 0.2 eV within a host all had the right sign. Ten widths in GaN were within 11% on average, but their order was unreliable.", "cross_sections": "Missed badly. 30 of 44 got a value. The 16 that release under three times their relaxation energy were off by a median factor of 10, and by up to 10⁵. The other 14 were off by a median factor of about 6,000, and by up to 10¹⁰ or more, nearly all too low, as were all 7 at attractive centres.", "barriers": "Missed. The cross-sections' own had a value for only 11, which missed by 0.02 eV on average, or as much as their size. Of the 16 classical barriers on the curves, 8 were under 0.1 eV, and the rest were 0.12 to 2.3 eV. So a high barrier or a small cross-section here doesn't show that the real capture is slow."}, "known_error": "A random sample, of 69 levels of 25 defects, was repeated in HSE06 in a cell about twice as large, at one k-point. In gaps over 2 eV the levels moved by 0.3% of the gap on average, the relaxation energies by 1.5% of their mean and the barriers by 5% of theirs. In narrower gaps those were 1.3%, 7% and 27%, the last mostly in a few cases. Cross-sections typically moved under twofold, but at worst by over 10⁵ (in Ge). By the later, fuller set of those repeats, about one in nine distances between the minima, and one in seven Huang–Rhys factors, moved by 10% or more. Searching 26 crossings in all coordinates changed their barriers by about 20% of their mean, and lowered 5 by over 0.1 eV. In a small cell, VASP's HSE06 repeated 172 sums of the two relaxation energies to 0.3% of their mean in the wider gaps, and to 0.5% in the narrower. In one more it ended in another electronic state, and was 55% higher. A barrier that rests on an extended curve is rough. Searching 61 defects again, with three times the random moves, found a lower state at 7 of their 183 stable charges (4%).", "definitions": "Q is the mass-weighted distance along the straight line from the higher charge's minimum (x = 0) to the lower's (x = 1). A charge's relaxation energy is its energy at the other's structure above its own minimum. Its phonon energy is from the cell's curvature along Q about that minimum, and its Huang–Rhys factor counts the phonons in its relaxation. A barrier on the curves is the least classical energy at which the two states meet, with the carrier at its band's edge. Tunnelling or a crossing off the line can make a real activation energy far lower, and a repulsive centre's field adds to it. Marcus's is (released − λ)²/4λ, for the mean relaxation energy λ, where the two are within twofold. A capture is inverted if it releases more than the final charge's relaxation energy. Light's energies are vertical ones, between the level and that band's edge. They're given where they lie in the gap and both charges keep the carrier on the defect, and don't show that it glows. A width is at half height, for a Gaussian. It takes one vibration along the line for all those in the cell, and so is narrower than they would give wherever soft and stiff ones both take part. A cross-section is for direct capture by many phonons alone, into one final structure, and is the coefficient over √(3kT/m), with the density-of-states mass. It leaves out capture through excited or hydrogen-like states, other vibrations, Auger capture and light, so a real one can be far larger. The carrier is taken to be in its band, though many oxides trap holes by themselves. A host's atom between the sites, with an empty site beside it, has sometimes just swung aside by about 1 Å, with its bonds whole. A small v is a vacancy.", "band_gap_eV": {"HSE06": 5.77, "DD-r²SCAN": 6.95, "HISS": 6.62, "r²SCAN": 4.99}, "level_above_valence_band_eV": {"HSE06": 3.57, "DD-r²SCAN": 4.09, "HISS": 4.13, "r²SCAN": 2.91}, "distance_between_the_minima_u½Å": {"HSE06": 2.59, "DD-r²SCAN": 2.61, "HISS": 2.74, "r²SCAN": 2.48}, "longest_move_of_an_atom_Å": {"HSE06": 0.33, "DD-r²SCAN": 0.34, "HISS": 0.36, "r²SCAN": 0.31}, "part_of_each_relaxation_energy_from_ions_beyond_the_cell_eV": 0.21, "states": [{"charge": 0, "net_spin_μB": 0, "structure_in_HSE06": "One Al lies on a 4-fold site of Si, with 3 N at 1.81 Å. A 3-fold site of N is empty, 1.76 Å from the Al.", "relaxation_energy_eV": {"HSE06": 1.05, "DD-r²SCAN": 1.09, "HISS": 1.15, "r²SCAN": 0.99}, "phonon_energy_meV": {"HSE06": 30, "DD-r²SCAN": 31, "HISS": 30, "r²SCAN": 31}, "Huang_Rhys_factor": {"HSE06": 29.0, "DD-r²SCAN": 31.0, "HISS": 33.0, "r²SCAN": 27.0}}, {"charge": -1, "net_spin_μB": 1, "structure_in_HSE06": "One Al lies 0.30 Å from a 4-fold site of Si, with 3 N at 1.88 to 1.90 Å. A 3-fold site of N is empty, 1.43 Å from the Al.", "relaxation_energy_eV": {"HSE06": 1.15, "DD-r²SCAN": 1.21, "HISS": 1.27, "r²SCAN": 1.1}, "phonon_energy_meV": {"HSE06": 37, "DD-r²SCAN": 38, "HISS": 38, "r²SCAN": 38}, "Huang_Rhys_factor": {"HSE06": 27.0, "DD-r²SCAN": 28.0, "HISS": 30.0, "r²SCAN": 25.0}}], "electron_capture": {"reaction": "Al_Si–v_N(0) + e⁻ → Al_Si–v_N(-1)", "centre": "neutral", "energy_released_eV": {"HSE06": 2.2, "DD-r²SCAN": 2.86, "HISS": 2.5, "r²SCAN": 2.08}, "barrier_rests_on_an_extended_curve_in": "HSE06, DD-r²SCAN, HISS and r²SCAN", "Marcus's_barrier_eV": {"HSE06": 0.27, "DD-r²SCAN": 0.64, "HISS": 0.34, "r²SCAN": 0.26}, "emitted_light_eV": {"HSE06": 1.05, "DD-r²SCAN": 1.65, "HISS": 1.23, "r²SCAN": 0.98}, "its_width_at_0_K_eV": {"HSE06": 0.56, "DD-r²SCAN": 0.58, "HISS": 0.58, "r²SCAN": 0.55}, "absorbed_light_that_frees_the_carrier_eV": {"HSE06": 3.25, "DD-r²SCAN": 3.95, "HISS": 3.65, "r²SCAN": 3.07}, "direct_multiphonon_cross_section_at_300_K_cm²": {"HSE06": 3.8e-18, "DD-r²SCAN": 8.2e-21, "HISS": 1.2e-18, "r²SCAN": 6.1e-18}, "its_range_among_the_hybrids_in_decades": 2.7, "in_HSE06": {"coupling_eV_per_u½Å": 0.0081, "coupling_taken_at": "Al_Si–v_N(-1)", "Sommerfeld_factor_at_300_K": 1.0, "coefficient_at_300_K_cm³_per_s": 5.3e-11, "cross_section_cm²": {"150 K": 1.8e-18, "450 K": 8.3e-18}, "its_activation_energy_near_300_K_eV": 0.04}}, "hole_capture": {"reaction": "Al_Si–v_N(-1) + h⁺ → Al_Si–v_N(0)", "centre": "attractive", "energy_released_eV": {"HSE06": 3.57, "DD-r²SCAN": 4.09, "HISS": 4.13, "r²SCAN": 2.91}, "barrier_on_the_curves_eV": {"DD-r²SCAN": "over 2.5", "HISS": "over 2.5"}, "Marcus's_barrier_eV": {"HSE06": 1.38, "DD-r²SCAN": 1.88, "HISS": 1.76, "r²SCAN": 0.83}, "emitted_light_eV": {"HSE06": 2.51, "DD-r²SCAN": 3.0, "HISS": 2.98, "r²SCAN": 1.92}, "its_width_at_0_K_eV": {"HSE06": 0.55, "DD-r²SCAN": 0.56, "HISS": 0.56, "r²SCAN": 0.53}, "absorbed_light_that_frees_the_carrier_eV": {"HSE06": 4.72, "DD-r²SCAN": 5.3, "HISS": 5.4, "r²SCAN": 4.01}, "doubts_on_the_cross_section": "In HSE06 the capture releases over three times its relaxation energy, where one vibration gives far too little, and other routes usually take over. An attractive centre often captures much faster through its hydrogen-like states.", "direct_multiphonon_cross_section_at_300_K_cm²": {"HSE06": 1.2e-24, "DD-r²SCAN": "under 1e-24", "HISS": "under 1e-24", "r²SCAN": 8.4e-21}, "in_HSE06": {"coupling_eV_per_u½Å": 0.036, "coupling_taken_at": "Al_Si–v_N(0)", "Sommerfeld_factor_at_300_K": 21.0, "coefficient_at_300_K_cm³_per_s": 1.4e-17, "cross_section_cm²": {"150 K": "under 1e-24", "450 K": 7.6e-24}}}, "agreement_between_methods": {"the_level_lies": {"in the gap's upper half": "HSE06, DD-r²SCAN, HISS and r²SCAN"}, "the_lower_barrier_on_the_curves_is": {"the electron's": "HSE06, DD-r²SCAN, HISS and r²SCAN"}, "the_electron's_capture_is": {"inverted": "HSE06, DD-r²SCAN, HISS and r²SCAN"}, "the_hole's_capture_is": {"inverted": "HSE06, DD-r²SCAN, HISS and r²SCAN"}, "range_of_λ_among_the_hybrids_as_percent_of_its_mean": 9}, "atoms_in_HSE06": {"orbital_that_takes_the_carrier": "By Löwdin's projections at x = 0.5 and one k-point, which can make like atoms differ, it has 31% on Si2 (mostly p), 29% on Si1 (mostly p) and 8% on N4 (mostly p), and 1% on the half of the atoms that is furthest from the defect.", "bonds_and_near_distances_that_change_most_Å_from_0_to_-1": ["Si1–Al1 2.961 → 2.655", "Si2–Al1 3.009 → 2.717", "Si1–Si2 2.845 → 3.026", "N3–Al1 1.809 → 1.896", "N1–Al1 1.807 → 1.876", "N2–Al1 1.807 → 1.876", "Si4–N4 1.760 → 1.717", "Si3–N4 1.760 → 1.717", "Si2–N5 1.732 → 1.775"], "shortest_distances_between_a_vacancy's_neighbours_Å": ["Si–Al 2.96 → 2.65 (3.00 in the perfect crystal)", "Si–Al 3.01 → 2.72 (3.00 in the perfect crystal)", "Si–Si 2.85 → 3.03 (3.00 in the perfect crystal)"], "columns": "atom | place at x = 0, in Å from the defect's middle | move to x = 1, in Å | moments at x = 0 and 1, in μB | Bader charges likewise", "nearest_atoms": ["Al1 | -0.13 -0.87 0.00 | 0.04 0.32 0.00 | 0.00 0.11 | 2.43 2.40", "Si1 | -1.16 1.91 0.00 | -0.12 -0.08 0.00 | 0.00 0.23 | 2.33 2.00", "Si2 | 1.66 1.55 0.00 | 0.07 -0.07 0.00 | 0.00 0.26 | 2.39 2.06", "N1 | -0.95 -1.33 1.54 | 0.01 0.06 -0.04 | 0.00 0.01 | -2.41 -2.40", "N2 | -0.95 -1.33 -1.54 | 0.01 0.06 0.03 | 0.00 0.01 | -2.41 -2.40", "N3 | 1.56 -1.52 0.00 | -0.01 0.02 0.00 | 0.00 0.03 | -2.40 -2.38", "N4 | -2.58 0.87 0.00 | -0.22 0.08 0.00 | 0.00 0.08 | -2.37 -2.39", "N5 | 1.53 3.28 0.00 | 0.01 -0.04 0.00 | 0.00 0.02 | -2.38 -2.38", "Si3 | -3.44 0.38 -1.45 | -0.06 0.00 0.00 | 0.00 0.01 | 3.18 3.19", "Si4 | -3.44 0.38 1.45 | -0.06 0.00 0.01 | 0.00 0.01 | 3.18 3.19"]}, "curves_in_HSE06": {"columns": "x | Q in u½Å | the cell's energy in eV above its own minimum, of Al_Si–v_N(0) | of Al_Si–v_N(-1). Brackets mark a point that the curve leaves out, as one charge's electrons are changing their state there or before it, and a dash one that wasn't obtained.", "points": ["-2.03 | -5.25 | 2.620 | –", "-1.47 | -3.81 | 1.396 | –", "-0.93 | -2.41 | 0.580 | (2.648)", "-0.42 | -1.10 | 0.126 | 1.743", "0.00 | 0.00 | 0.000 | 0.944", "0.25 | 0.65 | 0.048 | 0.557", "0.50 | 1.29 | 0.199 | 0.258", "0.75 | 1.94 | 0.462 | 0.067", "1.00 | 2.59 | 0.846 | 0.000", "1.71 | 4.44 | 2.659 | 0.612", "2.07 | 5.35 | 3.956 | 1.406", "2.44 | 6.31 | 5.569 | 2.599"]}, "host_crystal": {"primitive_cell_Å": ["0.0000 0.0000 -2.9061", "3.8027 -6.5865 0.0000", "-7.6055 0.0000 0.0000"], "supercell_matrix": [[0, 2, 1], [0, 1, -1], [-4, -1, 0]], "nearest_image_Å": 13.2, "means_over_directions_in_r²SCAN": {"optical_permittivity": 4.02, "static_permittivity": 7.75, "mean_longitudinal_optical_phonon_meV": 130}, "masses_of_one_band_and_valley_in_HSE06": {"electron": {"density_of_states": 0.71, "harmonic_mean": 0.47}, "hole": {"density_of_states": 1.0, "harmonic_mean": 0.96}}}, "run_times": ["HSE06 relaxation and search for lower electronic states in our DFT code, 3 runs (167 atoms): 16 to 22 s each on one H100.", "HSE06 in our DFT code: both charges' relaxations, the points of both curves, and the searches for lower electronic states (167 atoms): 113 s on one H100.", "HSE06 relaxation of the perfect supercell, and band edges in the primitive cell, in our DFT code (168 atoms): 27 s on one H200.", "HSE06 electron–phonon couplings with the band edges in our DFT code (167 atoms): 112 s on one H100.", "DD-r²SCAN in our DFT code: both charges' relaxations, the points of both curves, and the searches for lower electronic states (167 atoms): 144 s on one H100.", "DD-r²SCAN relaxation of the perfect supercell, and band edges in the primitive cell, in our DFT code (168 atoms): 17 s on one H200.", "HISS in our DFT code: both charges' relaxations, the points of both curves, and the searches for lower electronic states (167 atoms): 234 s on one H100.", "HISS relaxation of the perfect supercell, and band edges in the primitive cell, in our DFT code (168 atoms): 37 s on one H200.", "r²SCAN in our DFT code: both charges' relaxations, the points of both curves, and the searches for lower electronic states (167 atoms): 497 s on 32 vCPUs (AMD EPYC 9755).", "r²SCAN relaxation of the perfect supercell, and band edges in the primitive cell, in our DFT code (168 atoms): 12 s on 32 vCPUs (AMD EPYC)."]}